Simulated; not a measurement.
{"formula": "Sr2P2Se6", "space_group": "R-3", "property": "spin–orbit splittings at the band edges", "method": {"name": "r²SCAN with spin–orbit coupling", "program": "dft", "known_error": "In our tests on 11 semiconductors with no atom heavier than tellurium, r²SCAN's split-off energies were typically 5% under the measured ones (in Carrier and Wei, arXiv:cond-mat/0403409), while its gaps are usually too narrow, and its spin splittings have had only one test against measurement (Sakano et al., arXiv:1205.3005)."}, "notes": ["The bands, and so the gap, were made self-consistent with spin–orbit coupling, with no atom moved.", "The crystal has an inversion, which with time reversal keeps every level twofold, so no band's spins are split.", "Coordinates of k are in the reciprocal axes of the conventional cell.", "The remaining notes are on the crystal's structure and ground state.", "The gap in r²SCAN+rVV10 is typically 20 to 30% too narrow, by our tests."], "structure": {"cell": {"a": 6.963, "c": 20.045}, "sites": [["Sr", "6c", 0, 0, 0.2091], ["P", "6c", 0, 0, 0.4446], ["Se", "18f", 0.0063, 0.4334, 0.7478]], "relaxed_in": "r²SCAN+rVV10", "starting_structure": "a guess, made by putting other elements into another crystal's structure, and relaxing or resizing it with learned potentials"}, "values": {"r²SCAN_gap_without_the_coupling_eV": 2.47, "r²SCAN_gap_with_the_coupling_eV": 2.47, "valence_top_at": "zone-boundary point k = (0, 0.5, 1)", "conduction_bottom_at": "zone-boundary point k = (0, 0, 1.5)", "valence_spin_splitting_meV": 0, "valence_spin_splitting_coefficient_α_eV_Å": 0, "conduction_spin_splitting_meV": 0, "conduction_spin_splitting_coefficient_α_eV_Å": 0}, "ground_state": {"method": "r²SCAN+rVV10", "program": "dft", "energy_above_hull_meV_per_atom": 88, "magnetic_order": "none"}, "notes_on_the_results": {"notes": ["Without the coupling, neither edge is a threefold level that lies clear of the other bands, so no split-off energy is given.", "The remaining notes are on the crystal's structure and ground state.", "The crystal lies 88 meV per atom above another structure of this formula, a measured one (COD 1536185) in space group P2_1/c."]}, "run_times": {"this_property": ["r²SCAN single point, 2 runs (10 atoms): 8 s (50 k-points) and 13 s (162 k-points) on 4 vCPUs (AMD EPYC).", "r²SCAN single point with band energies, 3 runs (10 atoms, 50 k-points): from 9 s (bands at 12 k-points) to 13 s (bands at 37 k-points) on 4 vCPUs (AMD EPYC), summing to 32 s.", "r²SCAN+SOC single point with band energies (10 atoms, 50 k-points, with a search for the band edges over many further k-points): 12 s on 16 vCPUs (AMD EPYC).", "Together these used 6.7 vCPU-minutes."]}}